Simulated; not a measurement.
{"formula": "In3GeO6", "space_group": "Cmc2_1", "property": "lattice thermal conductivity", "of": {"temperature_K": 300}, "method": {"name": "the phonons' Boltzmann equation with three-phonon, four-phonon and isotope scattering but none by electrons, and wave-like tunnelling between branches, on forces from r²SCAN", "program": "The DFT code, phono3py 4.13 and FourPhonon 1.3, with our own scripts for the force constants", "known_error": "In our test on six metals, against the lattice's part in published calculations that have the electrons' scattering, three came within 15% and three were about 2 to 4 times too high, and four carbides and nitrides that we checked for their high values were 4 to 9 times too high."}, "notes": ["The crystal is taken as perfectly ordered, and any mixing of its elements on one kind of site, as in a solid solution, would usually lower the conductivity, and greatly if their masses differ widely.", "The conductivity is a mean over directions, for the perfect lattice as it is at 0 K, whether or not that survives to this temperature.", "The force constants were fitted to the forces in 70 randomly displaced supercells, without the long-range forces of Born charges, which need a gap.", "In r²SCAN the crystal has no gap, or one of under 0.1 eV. Heat that electrons carry, which is most of a good metal's, is left out, and so is their scattering of phonons. In our test, InAs, InSb and black phosphorus, whose calculated gaps are under 0.1 eV, came within 13% of their measured conductivities. Cu, TiC and θ-TaN came within 15% of the lattice's part in published calculations that have that scattering, but W was 4 times as high. Al was about 2 to 3.5 times as high as published even without it. TiN, HfN, TaC and NbC, which were checked for their high values, were 4 to 9 times as high as published lattice parts.", "The strongest bonds set the cubic forces' share, which says little of a loosely held atom.", "The carriers' medians are weighted by the heat that each mode carries, and that of the free path needn't be the product of the other two. These medians follow whichever modes still carry the heat, so more scattering can raise them.", "Branches are counted from the lowest at each wavevector.", "The phonons' mesh has 350 wavevectors, and a listed mode's share of the heat is that of all its equivalent wavevectors together. The modes nearest Γ also stand for the longer waves that the mesh misses, so their shares, and those of the lowest frequencies, depend on the mesh.", "Tunnelling between branches is in the conductivity, and is left out of the shares of the heat and of the medians.", "An element's sites are numbered in the order in which the structure lists them.", "The heat capacity and the diffusivity too are the vibrations' alone.", "The supercells' electrons are smeared by 0.2 eV, which weakens any anomaly that comes from the Fermi surface.", "Wavevectors q are in the reciprocal axes of the conventional cell. After ≡ comes the shortest equivalent one."], "structure": {"cell": {"a": 8.679, "b": 10.659, "c": 5.596}, "sites": [["In", "4a", 0, 0.0873, 0], ["In", "8b", 0.2068, 0.3834, 0.0292], ["Ge", "4a", 0, 0.3335, 0.5355], ["O", "4a", 0, 0.2775, 0.8451], ["O", "4a", 0, 0.4984, 0.5668], ["O", "8b", 0.163, 0.0093, 0.2584], ["O", "8b", 0.1644, 0.2794, 0.3796]], "relaxed_in": "r²SCAN", "starting_structure": "a calculated one from the Alexandria database"}, "values": {"conductivity_W_per_m_K": 3.5, "conductivity_by_axis_W_per_m_K": {"a": 3.3, "b": 3.0, "c": 4.0}, "isotopically_pure_conductivity_W_per_m_K": 3.5, "conductivity_in_100_nm_grains_W_per_m_K": 2.5, "conductivity_by_axis_within_one_100_nm_grain_W_per_m_K": {"a": 2.3, "b": 2.0, "c": 3.1}, "frequency_below_which_heat_is_carried_in_100_nm_grains_cm-1": {"50%": 61, "90%": 178}, "percent_of_heat_by_the_lowest_three_branches_in_100_nm_grains": 64, "lattice_thermal_diffusivity_mm2_per_s": 1.3, "isochoric_heat_capacity_MJ_per_m3_K": 2.61, "heat_carriers": {"median_free_path_nm": 30, "median_speed_km_per_s": 2.5, "median_lifetime_ps": 9.9, "percent_of_heat_capacity_that_carries_half_the_heat": 0.57}, "frequency_below_which_heat_is_carried_cm-1": {"50%": 50, "90%": 136}, "percent_of_heat_by_frequency_cm-1": {"0 to 50": 50, "50 to 75": 23, "75 to 100": 10, "100 to 125": 6, "125 to 150": 3, "150 to 175": 2, "175 to 200": 1, "200 to 225": 1, "225 to 250": 1, "over 250": 5}, "percent_of_heat_by_branch": {"1": 20, "2": 29, "3": 26, "4": 3, "5": 3, "6": 2, "7 to 60": 18}, "modes_that_carry_the_most_heat": [{"branch": 3, "at": "q = (0, 1/5, 0)", "equivalent_wavevectors": 2, "frequency_cm-1": 37, "speed_km_per_s": 5.8, "lifetime_ps": 37, "percent_of_heat": 5.2}, {"branch": 3, "at": "q = (1/5, 0, 0)", "equivalent_wavevectors": 2, "frequency_cm-1": 42, "speed_km_per_s": 5.3, "lifetime_ps": 26, "percent_of_heat": 4.1}, {"branch": 2, "at": "q = (0, 1/5, 1/7)", "equivalent_wavevectors": 4, "frequency_cm-1": 32, "speed_km_per_s": 3.1, "lifetime_ps": 32, "percent_of_heat": 3.0}, {"branch": 3, "at": "q = (0, 0, 1/7)", "equivalent_wavevectors": 2, "frequency_cm-1": 49, "speed_km_per_s": 5.5, "lifetime_ps": 14, "percent_of_heat": 2.7}, {"branch": 2, "at": "q = (1/5, 1/5, 1/7)", "equivalent_wavevectors": 8, "frequency_cm-1": 38, "speed_km_per_s": 2.8, "lifetime_ps": 20, "percent_of_heat": 2.6}, {"branch": 2, "at": "q = (1/5, 1/5, 0)", "equivalent_wavevectors": 4, "frequency_cm-1": 27, "speed_km_per_s": 2.6, "lifetime_ps": 43, "percent_of_heat": 2.6}, {"branch": 3, "at": "q = (1/5, 1/5, 0)", "equivalent_wavevectors": 4, "frequency_cm-1": 53, "speed_km_per_s": 4.9, "lifetime_ps": 11, "percent_of_heat": 2.5}, {"branch": 3, "at": "q = (0, 1/5, 1/7)", "equivalent_wavevectors": 4, "frequency_cm-1": 57, "speed_km_per_s": 5.0, "lifetime_ps": 9.9, "percent_of_heat": 2.5}], "heat_capacity_weighted_anharmonic_linewidth_percent_of_frequency": 3.5, "cubic_forces_at_classical_thermal_displacements_percent_of_harmonic": 20, "four_phonon_percent_of_heat_carrying_phonons_scattering": 5, "tunnelling_percent_of_conductivity": 11}, "ground_state": {"method": "r²SCAN", "program": "dft", "energy_above_hull_meV_per_atom": 131, "magnetic_order": "none"}, "notes_on_the_results": {"notes": ["The conductivity would be 5% higher without four-phonon scattering, and unchanged in the relaxation-time approximation.", "Our own correction for the longest sound waves, which phono3py's mesh samples poorly, gives 15% of the conductivity.", "The grains' walls are taken to scatter every phonon. The conductivity in grains includes 0.38 W/(m K) of tunnelling, which was calculated again with the walls' scattering added to the modes' widths. The values by axis within one grain include tunnelling.", "Tunnelling isn't calculated again for the mean values without four-phonon scattering and with one isotope of each element, but is held at 0.37 W/(m K).", "By the fitted force constants, the lowest optical mode at Γ is 75 cm⁻¹, with 64% of its kinetic energy on In (49% on In1 and 15% on In2), 22% on O and 14% on Ge; and the lowest mode of the waves that double the cell, at the zone-boundary point q = (1, 0, 0) ≡ (0, 1, 0), is 42 cm⁻¹, with 45% of its kinetic energy on In (28% on In2 and 18% on In1), 43% on O (33% on O4) and 11% on Ge. A mode can be low because its atoms are heavy, so these shares needn't show which atom is held most loosely.", "A separate calculation of its harmonic spectrum, by frozen waves, found no imaginary mode at its own wavevectors."]}, "run_times": {"this_property": ["Drawing of randomly displaced supercells: 2 s on 4 vCPUs (Intel Xeon).", "r²SCAN single point, 74 runs: from 15 s (60 atoms, 18 k-points) to 85 s (100 atoms, 36 k-points) on 16 vCPUs (AMD EPYC), summing to 46 min.", "phono3py and FourPhonon, phonon Boltzmann transport with three-phonon scattering and randomly sampled four-phonon processes, after a fit of force constants to given forces (20 atoms, 350 three-phonon q-points): 3.4 min on 16 vCPUs (Intel Xeon).", "Together these used 13 vCPU-hours."]}}